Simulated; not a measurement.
{"formula": "Cu3ScSe3", "space_group": "R-3", "property": "Bader charges", "method": {"name": "r²SCAN, with Bader's analysis of the density", "program": "our DFT code", "known_error": "In our tests on over 100 crystals, our DFT code's and VASP's mean charges of an element differed by 0.01 e in the median, and by about 0.3 e at most, in perchlorates, where our DFT code's match a calculation with all the electrons."}, "notes": ["A Bader charge is not an oxidation state: in a salt it's usually smaller, and in an alloy it also counts how the atoms share the space.", "Our own script averages the atoms' charges, and gives any maximum of the density on a bond between two like atoms of a non-metal or metalloid to those atoms.", "The remaining notes are on the crystal's structure and ground state.", "r²SCAN puts Cu's and Ag's filled d levels too high, so such a compound's gap is typically 0.6 to 1.1 eV too narrow, and can close."], "structure": {"cell": {"a": 6.813, "c": 19.297}, "sites": [["Cu", "18f", -0.0006, 0.3474, 0.1278], ["Sc", "6c", 0, 0, 0.3333], ["Se", "18f", 0.0011, 0.3297, 0.9221]], "relaxed_in": "r²SCAN", "starting_structure": "a calculated one from the Materials Project"}, "values": {"mean_charges_e": {"Cu": 0.39, "Sc": 1.74, "Se": -0.97}, "mean_basin_volumes_Å3": {"Cu": 13.4, "Sc": 10.9, "Se": 26.1}}, "ground_state": {"method": "r²SCAN", "program": "our DFT code", "energy_above_hull_meV_per_atom": 24, "magnetic_order": "none"}, "run_times": {"this_property": ["Our DFT code, r²SCAN single point with Bader charges (14 atoms, 196 k-points): 41 s on 4 vCPUs (AMD EPYC)."]}}